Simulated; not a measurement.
{"formula": "C14H18N4O4S2", "space_group": "P-1", "property": "relaxed structure and formation energy", "method": {"name": "r²SCAN+rVV10", "program": "dft", "known_error": "On molecular and organic crystals with hydrogen in our tests, none with a Hubbard U, it put 14 formation energies 0.1 eV per atom below their measured enthalpies, and made volumes 5% too small, on average. Its competing phases and elements may have used any of our builds. Put on one zero, their energies agreed within 0.13 meV per atom in nine of ten, but about one magnetic run in fifty ended in another state."}, "notes": ["The hull is built from a list of measured and predicted phases of these elements, in the same method. Most of those were relaxed by a learned potential and then loosely by DFT, which in a few left the potential's cell as it was.", "The formation energy leaves out zero-point energy, which matters with so much hydrogen.", "The cohesive energy is relative to free atoms, and not to free molecules.", "An organic compound can lie far above the hull and still keep, since its bonds change only over high barriers.", "The groups are judged by their atoms' distances, and leave out bonds to metals.", "A label such as C1 counts that element's sites, in the structure's order.", "The formation energy is relative to graphite, H₂ molecules, O₂ molecules, N₂ molecules and orthorhombic S₈.", "Our list of phases has no other structure of this formula, so none was compared.", "In a crystal of molecules, the gap in r²SCAN+rVV10 was typically 35 to 45% narrower than by G₀W₀ in our tests."], "values": {"formation_energy_eV_per_atom": -0.104, "energy_above_hull_meV_per_atom": 343, "cohesive_energy_eV_per_atom": 4.55, "band_gap_eV": 2.43, "gap_is_direct": false, "least_direct_gap_eV": 2.5, "density_g_per_cm3": 1.46, "volume_Å3_per_atom": 10.02, "magnetic_order": "none", "covalent_groups_of_non_metals_per_formula_unit": {"C10H6N4O2": 1, "C2H6OS": 2}, "dimensions_of_bonding": 0, "is_polar": false, "nearest_neighbours_Å": {"H–O": 1.01, "C–H": 1.08, "C–N": 1.16, "C–C": 1.38, "O–S": 1.53}, "neighbours": {"C1 and C4": "1 H at 1.08 Å and 2 C at 1.38 to 1.40 Å (C–C–C 120 to 121°)", "C2 and C7": "3 H at 1.09 Å and 1 S at 1.79 Å", "C3": "3 C (2 at 1.40 and 1 at 1.46 Å)", "C5": "1 N at 1.16 Å and 1 C at 1.43 Å (N–C–C 178°)", "C6": "1 N at 1.30 Å and 2 C at 1.43 and 1.46 Å", "H1, H2, H3, H4, H6, H7, H8 and H9": "1 C at 1.08 to 1.09 Å", "H5": "1 O at 1.01 Å, facing 1 O at 1.55 Å (O–H···O 174°)", "O1": "1 S at 1.53 Å", "O2": "1 H at 1.01 Å and 1 N at 1.36 Å", "N1": "1 C at 1.16 Å", "N2": "1 C at 1.30 Å and 1 O at 1.36 Å (C–N–O 113°)", "S": "1 O at 1.53 Å and 2 C at 1.79 Å"}, "lowest_mixture_of_other_formulas": [{"formula": "(NH4)2CO3·H2O", "space_group": "Pnma", "share_of_atoms": 0.405, "formation_energy_eV_per_atom": -0.855, "structure_is_from": "OQMD"}, {"formula": "C", "share_of_atoms": 0.309}, {"formula": "(NH4)2S", "space_group": "Fm-3m", "share_of_atoms": 0.196, "formation_energy_eV_per_atom": -0.377, "structure_is_from": "OQMD"}, {"formula": "(NH4)2S5", "space_group": "P2_1/c", "share_of_atoms": 0.089, "formation_energy_eV_per_atom": -0.3, "structure_is_from": "the Materials Project"}], "energy_above_that_mixture_meV_per_atom": 343}, "measured": ["Measured at 129 K: a = 6.240 Å, b = 7.866 Å, c = 9.624 Å, α = 81.37°, β = 80.70° and γ = 72.02° (Curtis et al., CrystEngComm, 2013; COD 7208996). The relaxed volume is 4.5% smaller. In the measured cell, the relaxed fractional coordinates put every atom but H within 0.11 Å of its measured place, and every H within 0.18 Å. A measured place of H is often rough, above all where it was found with X-rays, which hardly see H and put it too near the atom that it is bonded to.", "Measured: volume 10.50 Å³/atom (129 K, diffraction)."], "structure": {"cell": {"a": 6.162, "b": 7.798, "c": 9.449, "alpha": 80.3, "beta": 80.6, "gamma": 71.28}, "sites": [["C", "2i", 0.0211, 0.1655, 0.0214], ["C", "2i", 0.0584, 0.7681, 0.3381], ["C", "2i", 0.1873, 0.874, 0.9318], ["C", "2i", 0.2064, 0.0411, 0.9542], ["C", "2i", 0.3656, 0.5638, 0.8539], ["C", "2i", 0.3815, 0.7413, 0.8605], ["C", "2i", 0.4095, 0.8183, 0.4437], ["H", "2i", 0.0122, 0.0836, 0.6704], ["H", "2i", 0.0391, 0.2945, 0.0374], ["H", "2i", 0.0767, 0.2973, 0.6494], ["H", "2i", 0.1812, 0.7245, 0.2445], ["H", "2i", 0.1377, 0.3066, 0.2982], ["H", "2i", 0.3111, 0.9623, 0.4259], ["H", "2i", 0.3655, 0.0743, 0.918], ["H", "2i", 0.5145, 0.7722, 0.3447], ["H", "2i", 0.5161, 0.7892, 0.5312], ["O", "2i", 0.0437, 0.7842, 0.6177], ["O", "2i", 0.2657, 0.3599, 0.252], ["N", "2i", 0.3591, 0.4191, 0.8462], ["N", "2i", 0.4316, 0.2186, 0.1958], ["S", "2i", 0.208, 0.6909, 0.495]], "relaxed_in": "r²SCAN+rVV10", "before_relaxation": {"source": "a measured one from the Crystallography Open Database", "space_group": "P-1", "cell": {"a": 6.24, "b": 7.866, "c": 9.624, "alpha": 81.37, "beta": 80.7, "gamma": 72.02}, "sites": [["C", "2i", 0.0209, 0.164, 0.0225], ["C", "2i", 0.0538, 0.7646, 0.34], ["C", "2i", 0.1836, 0.8764, 0.9316], ["C", "2i", 0.2031, 0.0422, 0.9548], ["C", "2i", 0.3634, 0.566, 0.8545], ["C", "2i", 0.3769, 0.7461, 0.8592], ["C", "2i", 0.401, 0.8156, 0.4428], ["H", "2i", 0.0077, 0.1042, 0.6684], ["H", "2i", 0.0349, 0.2764, 0.038], ["H", "2i", 0.0707, 0.2893, 0.6502], ["H", "2i", 0.1589, 0.728, 0.2552], ["H", "2i", 0.163, 0.306, 0.298], ["H", "2i", 0.3198, 0.9439, 0.4274], ["H", "2i", 0.347, 0.072, 0.9235], ["H", "2i", 0.4964, 0.7764, 0.3554], ["H", "2i", 0.4966, 0.7955, 0.5186], ["O", "2i", 0.0417, 0.7816, 0.6138], ["O", "2i", 0.2798, 0.3519, 0.2565], ["N", "2i", 0.3561, 0.4234, 0.8504], ["N", "2i", 0.4433, 0.2102, 0.1981], ["S", "2i", 0.2012, 0.6904, 0.4922]]}}, "notes_on_the_results": {"notes": ["DFT reaches this structure both by itself and after a learned potential has taken the relaxation's first steps. No distortion of lower symmetry was looked for, except any that an order of spins or orbitals brings, so the crystal may be unstable against one.", "The strongest bonds, judged by their lengths, form separate C₁₀H₆O₂N₄ and C₂H₆OS groups, and the shortest contact between those is H–O at 1.55 Å. Between atoms other than H it is O–O at 2.56 Å.", "No moments survive from a start with parallel spins.", "The band gap is indirect, from Γ to the zone-boundary point k = (0.5, 0, 0.5). The least direct gap lies at the zone-boundary point k = (0.5, 0.5, 0.5). Here k is in the reciprocal axes of the conventional cell."]}, "run_times": {"relaxation_and_ground_state": ["The learned potential PET-MAD, first guess at the structure, which DFT may not use (42 atoms): 18 s on 4 vCPUs (Intel Xeon).", "r²SCAN+rVV10 single point, 2 runs (42 atoms, 24 k-points, spin-polarised): 10 to 13 s each on 16 vCPUs (AMD EPYC).", "r²SCAN+rVV10 relaxation, 4 runs (42 atoms): from 14 s (18 k-points, 8 steps) to 36 s (24 k-points, 17 steps) on 16 vCPUs (AMD EPYC), summing to 81 s.", "r²SCAN+rVV10 single point with band energies, 2 runs (42 atoms, 24 k-points): 11 s (bands at 53 k-points) and 14 s (bands at 116 k-points) on 16 vCPUs (AMD EPYC).", "Together these used 36 vCPU-minutes."]}}